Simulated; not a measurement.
{"formula": "C9H13N3O", "space_group": "P-1", "property": "band gap", "method": {"name": "HSE06, without phonons or spin–orbit coupling, but for the values that name the coupling", "program": "dft", "known_error": "In our tests on crystals of molecules or rare-gas atoms, HSE06's gap was 2 to 4.6 eV narrower than our G₀W₀'s and 3.8 narrower than one measured band gap, though 0.3 above one edge of absorption."}, "notes": ["Coordinates of k are in the reciprocal axes of the conventional cell."], "structure": {"cell": {"a": 5.138, "b": 5.87, "c": 14.831, "alpha": 88.77, "beta": 84.01, "gamma": 83.89}, "sites": [["C", "2i", 0.005, 0.3459, 0.3949], ["C", "2i", 0.1247, 0.542, 0.3436], ["C", "2i", 0.222, 0.2449, 0.7365], ["C", "2i", 0.2247, 0.818, 0.0603], ["C", "2i", 0.2471, 0.4303, 0.7915], ["C", "2i", 0.3787, 0.0385, 0.7498], ["C", "2i", 0.4244, 0.4087, 0.8568], ["C", "2i", 0.417, 0.7945, 0.1303], ["C", "2i", 0.445, 0.979, 0.1853], ["H", "2i", -0.001, 0.1097, 0.6488], ["H", "2i", 0.0411, 0.917, 0.0863], ["H", "2i", 0.1305, 0.5933, 0.7837], ["H", "2i", 0.1763, 0.6511, 0.0402], ["H", "2i", 0.2231, 0.4733, 0.2792], ["H", "2i", 0.2393, 0.8954, 0.4982], ["H", "2i", 0.2804, 0.5918, 0.3815], ["H", "2i", 0.3028, 0.9064, -0.0008], ["H", "2i", 0.3307, 0.444, 0.5677], ["H", "2i", 0.3227, 0.1397, 0.1778], ["H", "2i", 0.3656, 0.8932, 0.7071], ["H", "2i", 0.4402, 0.5559, 0.8982], ["H", "2i", 0.5044, 0.8342, 0.5531], ["O", "2i", 0.1332, 0.1557, 0.403], ["N", "2i", 0.0589, 0.2597, 0.6672], ["N", "2i", 0.244, 0.6087, 0.5699], ["N", "2i", 0.3767, 0.7671, 0.515]], "relaxed_in": "r²SCAN+rVV10", "starting_structure": "a measured one from the Crystallography Open Database"}, "values": {"band_gap_eV": 4.17, "gap_type": "direct", "valence_top_at": "zone-boundary point k = (0, 0, 0.5)", "conduction_bottom_at": "zone-boundary point k = (0, 0, 0.5)", "least_direct_gap_eV": 4.17, "band_gap_with_spin_orbit_eV": 4.17}, "ground_state": {"method": "r²SCAN+rVV10", "program": "dft", "energy_above_hull_meV_per_atom": 167, "band_gap_eV": 3.36, "magnetic_order": "none"}, "notes_on_the_results": {"notes": ["The conduction bands are as low at Γ, to within 0.01 eV.", "Spin–orbit coupling doesn't change the gap in r²SCAN on this structure, and so is taken not to change HSE06's.", "The remaining notes are on the crystal's structure and ground state.", "Its volume ends 5% smaller than in the measured structure from which it began. The calculation leaves out thermal and zero-point expansion."]}, "run_times": {"this_property": ["HSE06 single point with band energies (52 atoms, 12 k-points, bands at 6 k-points): 21 s on 16 vCPUs (Intel Xeon).", "r²SCAN single point, 2 runs (52 atoms): 5 s (24 k-points) and 15 s (100 k-points) on 16 vCPUs.", "r²SCAN single point with band energies, 2 runs (52 atoms, 24 k-points): 7 s (bands at 14 k-points) and 16 s (bands at 82 k-points) on 16 vCPUs (AMD EPYC).", "r²SCAN+SOC single point with band energies (52 atoms, 24 k-points, with a search for the band edges over many further k-points): 20 s on 16 vCPUs (Intel Xeon).", "Together these used 22 vCPU-minutes.", "Of these, the runs added for a study of the band edges with spin–orbit coupling (methods run: r²SCAN, r²SCAN+SOC) used 17 vCPU-minutes.", "A calculation may also rest on runs that weren't added for it."]}}